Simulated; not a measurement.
{"material": "amorphous Ta₅₈Mg₂₄Al₁₀Si₈ oxide", "family": "amorphous high-κ oxides", "design": {"base": "Ta", "second": "Al", "second_percent": 10, "third": "Si", "third_percent": 8, "fourth": "Mg", "fourth_percent": 24, "nitrogen": 0}, "nominal_atomic_percent": {"Al": 3.33, "Mg": 8.0, "O": 66.67, "Si": 2.67, "Ta": 19.33}, "method": "One cell of this glass, which learned potentials quenched from the melt and DFT then relaxed. One cell's values scatter about the glass's. Springs kept the hot anions from pairing. So fast a quench leaves more disorder than a real glass has, and the composition may really crystallise or unmix. VASP then calculated the cells in r²SCAN+rVV10 at one k-point, without spin. A cell counts as relaxed if no force is over 0.15 eV/Å. A learned potential proposes how the ions follow a strain or a field, and directions in which it slides are pinned. That can leave one cell's modulus a fifth too high. The moduli are Voigt's averages, an upper bound. Neighbours are counted within 1.32 times the cation's usual distance to its three nearest anions, and their means are over the cations. The mean bond length averages each kind of bond's median. The formation energy is from the elements' crystals and molecules, whose runs had their own cutoff and k-meshes, with no correction. The electrons' responses are plain r²SCAN's. The spectrum is of independent electrons on a finer mesh, with the empty bands raised by HSE06's shift. Tauc's line is fitted where α is 30,000 to 200,000 per cm, and no gap is given where it ends well below the cells' lowest transitions. The index is at 633 nm, from ε∞ in a finite field, with that spectrum's dispersion.", "check_against_measurements": {"summary": "Against measurements on dense films and bulk glasses of oxides and oxynitrides, this method's mean error, and its root-mean-square error in a change, were: density 1% low and 5% (45 cases); Young's modulus 18% low and 21% (29 cases); index 1% high and 3% (34 cases); dielectric constant κ 3% low and 37% (76 cases); Tauc gap 13% low and 23% (31 cases, and 1 with no value). Over amorphous materials of all sorts, they were 1% high and 2% for 50 bond lengths, and 1% high and 13% for 53 coordination numbers. No formation energy or thermal conductivity was compared.", "properties": {"density": {"bar": "met", "least_change_taken_as_resolved": "12%"}, "Young's modulus": {"bar": "missed, with an error in a change of 21% (23% among films), against a bar of 11% and 64% for predicting no change", "least_change_taken_as_resolved": "26%"}, "refractive index": {"bar": "missed, with an error in a change of 4.1% among films, against a bar of 3.5% and 19% for predicting no change", "least_change_taken_as_resolved": "7%"}, "dielectric constant κ": {"bar": "missed, with an error in a change of 37% (45% among films), against a bar of 15% and 90% for predicting no change", "least_change_taken_as_resolved": "57%"}, "Tauc gap": {"bar": "missed, with an error in a change of 23%, against a bar of 9% and 39% for predicting no change", "least_change_taken_as_resolved": "26%"}, "mean bond length": {"bar": "missed, with an error in a change of 2.7% among films, against a bar of 2% and 22% for predicting no change", "least_change_taken_as_resolved": "4%"}, "mean coordination number": {"bar": "missed, with an error in a change of 13% (15% among films), against a bar of 10% and 69% for predicting no change", "least_change_taken_as_resolved": "17%"}}}, "atoms_in_the_cell": {"Al": 3, "Mg": 8, "O": 66, "Si": 3, "Ta": 19}, "density_g_per_cm3": 6.477, "mean_coordination": 5.394, "mean_bond_length_angstrom": 1.955, "formation_energy_ev_per_atom": -3.031, "failures": ["It gave no elastic constants. They came out unstable, which this method's noise can cause."], "structure_from_the_learned_potential": {"cubic_cell_side_angstrom": 10.841, "positions_angstrom": {"Al": [[9.626, 1.018, 3.056], [2.86, 4.863, 2.857], [4.139, 0.716, 4.91]], "Mg": [[8.836, 4.332, 5.906], [3.432, 2.312, 7.294], [1.947, 6.224, 4.759], [1.175, 10.799, 8.798], [10.617, 9.011, 4.146], [5.914, 1.341, 2.64], [8.252, 5.941, 0.27], [0.594, 3.204, 0.904]], "O": [[0.568, 5.131, 5.578], [5.898, 0.069, 9.041], [2.668, 4.26, 10.598], [9.596, 7.732, 0.511], [0.579, 8.612, 2.3], [2.506, 1.553, 5.518], [7.906, 1.589, 2.766], [1.651, 7.259, 0.501], [4.467, 8.66, 7.182], [6.23, 3.357, 3.279], [6.255, 7.06, 8.343], [2.17, 3.311, 2.333], [5.62, 10.818, 0.953], [3.637, 4.371, 4.39], [5.907, 0.074, 4.293], [1.852, 1.223, 1.104], [5.533, 2.79, 8.349], [7.543, 8.917, 6.599], [0.336, 5.179, 0.366], [9.152, 8.237, 8.905], [7.734, 9.953, 10.629], [8.403, 4.697, 4.031], [5.314, 4.438, 10.253], [2.249, 3.807, 7.591], [7.09, 1.768, 10.686], [6.087, 5.936, 4.008], [0.695, 9.788, 10.522], [4.927, 2.415, 5.574], [10.614, 2.603, 9.964], [2.994, 0.893, 8.662], [5.192, 8.692, 2.731], [7.04, 6.701, 1.774], [9.814, 0.076, 9.052], [0.428, 1.368, 7.335], [10.073, 1.947, 4.741], [7.447, 8.198, 4.173], [0.588, 10.047, 5.799], [7.684, 0.597, 6.291], [9.857, 10.7, 1.321], [9.979, 3.626, 7.382], [9.005, 10.344, 4.046], [4.238, 4.989, 1.712], [2.959, 6.909, 6.332], [3.336, 9.931, 4.951], [4.228, 2.485, 0.925], [4.577, 7.384, 0.705], [2.831, 9.755, 1.73], [7.916, 4.98, 9.364], [7.533, 3.984, 0.824], [3.413, 6.357, 9.039], [4.866, 0.496, 6.771], [2.213, 9.487, 7.826], [5.12, 5.292, 6.532], [3.447, 6.637, 3.4], [1.17, 7.924, 4.935], [0.56, 0.318, 3.346], [7.076, 3.44, 6.003], [9.792, 7.3, 3.477], [3.888, 1.266, 3.127], [9.961, 2.704, 2.154], [9.26, 5.528, 1.928], [0.672, 6.12, 8.575], [8.621, 6.202, 6.549], [7.941, 2.319, 8.332], [1.247, 5.681, 2.884], [4.034, 9.402, 9.992]], "Si": [[3.025, 1.981, 1.962], [6.599, 0.26, 10.486], [4.142, 4.029, 0.4]], "Ta": [[8.051, 6.545, 3.386], [0.947, 10.318, 1.564], [7.413, 9.989, 4.956], [6.887, 3.491, 9.728], [4.149, 10.282, 8.319], [1.785, 5.933, 10.116], [6.425, 1.88, 6.893], [0.701, 4.685, 7.307], [8.233, 3.471, 2.472], [0.068, 6.695, 1.82], [4.475, 6.723, 7.56], [9.542, 9.432, 10.46], [5.058, 6.851, 2.507], [7.953, 7.48, 7.665], [4.406, 9.257, 1.013], [0.706, 1.012, 5.41], [5.441, 4.205, 4.844], [2.373, 8.816, 6.035], [9.822, 1.911, 8.518]]}}, "structure_relaxed_by_dft": {"cubic_cell_side_angstrom": 10.756, "positions_angstrom": {"Al": [[9.42, 0.841, 2.718], [2.872, 4.797, 2.913], [4.085, 0.678, 4.881]], "Mg": [[9.034, 4.014, 5.742], [3.385, 2.37, 7.25], [1.792, 6.215, 4.689], [1.207, 0.066, 8.786], [10.479, 9.014, 4.167], [5.819, 1.293, 2.573], [8.245, 5.968, 0.273], [0.586, 3.216, 0.951]], "O": [[0.441, 5.038, 5.438], [5.908, 0.19, 8.839], [2.62, 4.23, 10.584], [9.536, 7.679, 0.522], [0.6, 8.595, 2.373], [2.493, 1.578, 5.514], [7.771, 1.508, 2.571], [1.652, 7.241, 0.568], [4.269, 8.513, 6.979], [6.197, 3.297, 3.161], [6.084, 7.032, 8.201], [2.135, 3.27, 2.371], [5.589, 0.007, 0.883], [3.674, 4.208, 4.372], [5.858, 0.053, 4.268], [1.835, 1.217, 1.082], [5.505, 2.825, 8.26], [7.487, 8.699, 6.561], [0.265, 5.162, 0.358], [9.053, 8.076, 8.783], [7.654, 9.893, 10.46], [8.338, 4.525, 3.98], [5.291, 4.433, 10.186], [2.274, 3.907, 7.574], [7.021, 1.846, 10.545], [6.053, 5.867, 4.077], [0.69, 9.695, 10.42], [4.918, 2.32, 5.563], [10.584, 2.494, 9.989], [3.066, 0.904, 8.635], [5.154, 8.66, 2.719], [6.998, 6.598, 1.866], [9.743, 0.077, 8.937], [0.563, 1.416, 7.361], [10.009, 2.256, 5.156], [7.375, 8.128, 4.13], [0.508, 10.047, 5.814], [7.686, 0.503, 6.323], [9.752, 10.577, 1.236], [10.038, 3.78, 7.537], [8.9, 10.313, 3.995], [4.234, 4.957, 1.757], [2.653, 6.718, 6.429], [3.193, 9.845, 4.889], [4.211, 2.474, 0.941], [4.569, 7.266, 0.74], [2.818, 9.664, 1.568], [7.81, 5.196, 9.146], [7.618, 4.032, 0.664], [3.402, 6.289, 9.063], [4.862, 0.364, 6.654], [2.17, 9.463, 7.826], [5.013, 5.155, 6.5], [3.443, 6.569, 3.517], [1.023, 7.879, 4.984], [0.446, 0.436, 3.316], [7.071, 3.317, 5.924], [9.735, 7.265, 3.491], [3.837, 1.205, 3.108], [9.861, 2.605, 2.171], [9.199, 5.48, 1.98], [0.665, 6.255, 8.542], [8.451, 6.047, 6.254], [7.944, 2.389, 8.233], [1.272, 5.64, 2.848], [4.267, 9.211, 9.816]], "Si": [[3.0, 1.964, 1.958], [6.554, 0.332, 10.326], [4.119, 4.025, 0.418]], "Ta": [[8.032, 6.423, 3.482], [0.953, 10.236, 1.511], [7.339, 9.871, 4.961], [6.88, 3.581, 9.559], [4.129, 10.169, 8.2], [1.747, 5.923, 10.08], [6.393, 1.775, 6.885], [0.785, 4.863, 7.214], [8.133, 3.422, 2.378], [0.059, 6.686, 1.834], [4.33, 6.593, 7.489], [9.437, 9.329, 10.222], [5.038, 6.793, 2.568], [7.851, 7.188, 7.575], [4.441, 9.147, 0.964], [0.679, 1.098, 5.329], [5.482, 4.103, 4.833], [2.267, 8.756, 6.043], [9.841, 1.966, 8.447]]}}, "run_times": ["melt and quench on the learned potential PET-MAD-S 1.6 (with VASP's single points, to correct its pressure), 6 runs (99 to 102 atoms): 6,257 to 7,816 s each on 4 vCPUs (AMD EPYC).", "r²SCAN+rVV10 relaxation in VASP, 6 runs (99 to 102 atoms): 350 to 1,030 s each on 16 vCPUs (AMD EPYC, Intel Xeon).", "r²SCAN response to a field in VASP, 4 runs (99 to 102 atoms): 1,308 to 3,914 s each on 16 vCPUs (AMD EPYC, Intel Xeon).", "r²SCAN+rVV10 force constants in VASP, 4 runs (99 to 102 atoms): 405 to 720 s each on 16 vCPUs (AMD EPYC, Intel Xeon).", "r²SCAN+rVV10 elastic constants in VASP, 5 runs (99 to 102 atoms): 676 to 1,273 s each on 16 vCPUs (AMD EPYC, Intel Xeon).", "HSE06 levels in VASP, 4 runs (99 to 102 atoms): 160 to 325 s each on 16 vCPUs (AMD EPYC, Intel Xeon).", "r²SCAN optical spectrum in VASP, 4 runs (99 to 102 atoms): 603 to 705 s each on 16 vCPUs (AMD EPYC).", "r²SCAN+rVV10 elastic constants in VASP, with no result: 643 s on 16 vCPUs (Intel Xeon)."]}